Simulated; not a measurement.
{"formula": "La3YSb2", "space_group": "Immm", "property": "magnetic ground state among collinear orders", "method": {"name": "r²SCAN+rVV10", "program": "dft", "known_error": "On metals with no moment on V to Ni or in an f shell in our tests, it told rightly whether a magnet has a net moment or is an antiferromagnet in 4 of 7, gave moments to 7 of 18 that have no magnetic order, and made weak magnets' moments several times too large. Its competing phases and elements may have used any of our builds. Put on one zero, their energies agreed within 0.13 meV per atom in nine of ten, but about one magnetic run in fifty ended in another state."}, "notes": ["The moments are spins alone, and a site's is that within a sphere whose radius is about 0.4 of its atom's shortest bond.", "A label such as La1 counts that element's sites, in the structure's order.", "The values with spin–orbit coupling rest on a further run, with no atom moved and the spins started along c. All the others leave it out.", "The polarisation is averaged over about 0.1 eV."], "caution": "Some of these results are doubtful; see the notes after them.", "values": {"magnetic_order": "ferromagnetic", "kind_of_order_is_decided_in_this_method": true, "net_moment_μB_per_formula_unit": 2.33, "magnetisation_T": 0.14, "site_moments_μB": {"La1": 0.33, "La2": 0.22, "Y": 0.4}, "spin_polarisation_at_fermi_level_percent": 0, "with_spin_orbit": {"sizes_of_spin_moments_μB": {"La": 0.24, "Y": 0.36}, "net_spin_moment_μB_per_formula_unit": 2.14}, "without_it_on_the_same_k_points": {"sizes_of_spin_moments_μB": {"La": 0.24, "Y": 0.36}, "net_spin_moment_μB_per_formula_unit": 2.14}, "list_of_orders": [{"order": "parallel spins", "energy_meV_per_magnetic_atom": 0}, {"order": "another order (0.3 μB on only 1/3 of the La)", "energy_meV_per_magnetic_atom": 6.8}, {"order": "spins opposed in all of the Y–Y pairs at 4.53 Å (no moment on La and 0.3 μB on Y)", "energy_meV_per_magnetic_atom": 13.2}, {"order": "no moments", "energy_meV_per_magnetic_atom": 14.6}]}, "structure": {"cell": {"a": 4.528, "b": 4.723, "c": 17.898}, "sites": [["La", "2a", 0, 0, 0], ["La", "4j", 0.5, 0, 0.1797], ["Y", "2c", 0.5, 0.5, 0], ["Sb", "4j", 0.5, 0, 0.367]], "relaxed_in": "r²SCAN+rVV10", "starting_structure": "a calculated one from the Alexandria database"}, "ground_state": {"method": "r²SCAN+rVV10", "program": "dft", "energy_above_hull_meV_per_atom": 29}, "notes_on_the_results": {"notes": ["By their coarse meshes of k-points, the list's energies can be several meV off.", "DFT often gives a metal weak moments that the real one lacks, so this one's may not be real.", "This is the lowest state found from 12 collinear starts. The list's distances and energies, per La or Y atom, are from rougher runs with fewer k-points, on the structure relaxed from parallel spins. With the two compared states relaxed and with the full k-points, the best other state lies 7.2 meV per La or Y atom higher."]}}